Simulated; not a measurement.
{"formula": "TiTe", "space_group": "P4/nmm", "property": "band gap", "method": {"name": "HSE06, without phonons or spin–orbit coupling, but for the values that name the coupling", "program": "dft", "known_error": "In our tests HSE06 closed several narrow gaps, of up to 0.3 eV, and an optical one of 0.75 eV. A zero can also be false where the real crystal has a lower symmetry."}, "notes": ["The calculation keeps the crystal's symmetry, so it could miss a gap that needs orbitals or charges to order, or atoms to pair."], "caution": "The crystal's structure or ground state is in some doubt; see the notes after the results.", "structure": {"origin_choice": 2, "cell": {"a": 3.571, "c": 7.094}, "sites": [["Ti", "2c", 0.25, 0.25, 0.1131], ["Te", "2c", 0.25, 0.25, 0.7137]], "relaxed_in": "r²SCAN+rVV10", "starting_structure": "a calculated one from the Open Quantum Materials Database"}, "values": {"band_gap_eV": 0.0, "band_gap_with_spin_orbit_eV": 0.0}, "ground_state": {"method": "r²SCAN+rVV10", "program": "dft", "energy_above_hull_meV_per_atom": 44, "band_gap_eV": 0.0, "band_gap_with_spin_orbit_eV": 0.0, "magnetic_order": "none"}, "notes_on_the_results": {"notes": ["When HSE06 is made self-consistent with spin–orbit coupling, there is still no gap.", "The remaining notes are on the crystal's structure and ground state.", "Another structure of this formula, one built by analogy with a form of ZrTe, in space group Pnma, lies 15 meV per atom below the crystal."]}, "run_times": {"this_property": ["HSE06 single point with band energies (4 atoms, 216 k-points, bands at 10 k-points): 93 s on 16 vCPUs (AMD EPYC).", "HSE06 single point (4 atoms, 216 k-points): 16 s on 16 vCPUs (AMD EPYC).", "r²SCAN+SOC single point with band energies (4 atoms, 294 k-points, with a search for the band edges over many further k-points): 10 s on 16 vCPUs (AMD EPYC).", "HSE06+SOC single point with band energies (4 atoms, 216 k-points, bands at 4 k-points): 3.6 min on 16 vCPUs (AMD EPYC).", "r²SCAN single point, 2 runs (4 atoms): 5 s (100 k-points) and 17 s (2,366 k-points) on 4 vCPUs (AMD EPYC).", "r²SCAN single point with band energies (4 atoms, 486 k-points, bands at 234 k-points): 15 s on 4 vCPUs (AMD EPYC).", "Together these used 93 vCPU-minutes."]}}